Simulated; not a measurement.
{"formula": "InSe", "space_group": "P-6m2", "property": "core-level shift in X-ray photoemission", "of": {"line": "Se 3d", "reference": "2H-NbSe₂, in space group 194"}, "method": {"name": "r²SCAN without spin–orbit coupling, with a core electron taken out of one atom in a supercell of 72 atoms, and the valence electrons relaxed (ΔSCF). Our own script subtracts the reference crystal's result", "program": "VASP 6.6.1, with our DFT code and pydefect 0.10.1 for a charged supercell's images", "known_error": "In our tests on 31 lines of mostly covalent crystals with a gap and no oxygen or halogen, it missed the measured shifts by 0.3 eV on average, usually too high, and by about 0.9 in diamond, AlN and ZnS, while in ionic oxides most shifts were about 1 eV too high."}, "notes": ["The hole leaves the supercell charged. The screening part includes a correction of +0.21 eV for its periodic images, with the electrons' permittivity of 7.0 to 7.3 that our DFT code gives in r²SCAN.", "Counted from the valence band's top, as the known error's measurements of such crystals are too, a shift tells as much of that top as of the atom's charge. Counted from the Fermi level, as most spectra are, the line would lie higher by up to that top's real distance from the conduction band. The top is r²SCAN's, whose error differs between kinds of state, so a small shift between two crystals with unlike tops may be the functional's.", "The sites of Se are numbered as the structure lists them, and a value without a site is the mean over its atoms.", "A positive shift is a higher binding energy than the reference's. The initial-state part is from the level's depth in the ground state, and the screening part is positive where the hole is screened less well than in the reference. Satellites, vibrations and surfaces are left out.", "The level's depth is from the crystal's own cell, and the screening part from two runs of the supercell with the same settings, with the hole and without. There the hole's atom is a species of its own, and the others may have softer PAW files.", "The reference was calculated at its measured structure."], "caution": "The crystal's structure or ground state is in some doubt; see the notes after the results.", "values": {"binding_energy_from_the_valence_band_top_eV": 53.84, "binding_energy_shift_eV": 0.74, "initial_state_part_eV": 0.23, "screening_part_eV": 0.51, "binding_energy_from_the_valence_band_top_by_site_eV": {"Se1": 53.84, "Se2": 53.84}, "binding_energy_shift_by_site_eV": {"Se1": 0.74, "Se2": 0.74}, "initial_state_part_by_site_eV": {"Se1": 0.23, "Se2": 0.23}, "screening_part_by_site_eV": {"Se1": 0.51, "Se2": 0.51}, "counted_from": "the valence band's top", "reference_counted_from": "the Fermi level"}, "structure": {"cell": {"a": 4.019, "c": 16.836}, "sites": [["In", "2g", 0, 0, 0.0827], ["In", "2h", "1/3", "2/3", 0.4173], ["Se", "2g", 0, 0, 0.342], ["Se", "2i", "2/3", "1/3", 0.158]], "relaxed_in": "r²SCAN+rVV10", "starting_structure": "a calculated one from the Materials Project"}, "ground_state": {"method": "r²SCAN+rVV10", "program": "our DFT code", "energy_above_hull_meV_per_atom": 0, "magnetic_order": "none"}, "notes_on_the_results": {"notes": ["The remaining notes are on the crystal's structure and ground state.", "At its size, the gap in r²SCAN+rVV10 is typically 20 to 40% too narrow, by our tests, and can be under half the real one."]}, "run_times": {"this_property": ["Our DFT code, r²SCAN DFPT permittivity and Born charges with their ground state (8 atoms, 243 k-points, further k-points of its own for the field's response): 28 s on 16 vCPUs (AMD EPYC).", "pydefect, image-charge correction: 1 s on 4 vCPUs (Intel Xeon).", "Its runs, timed or not, include those on its reference."]}}